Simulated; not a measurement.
{"formula": "Sr2Pt3AuZn4", "space_group": "P-4m2", "property": "orbital make-up of the electronic states", "method": {"name": "r²SCAN, with Löwdin's projections of the states", "program": "our DFT code", "known_error": "In our tests on 61 crystals, our DFT code and VASP agreed within 0.05 eV on a centre and 1 point on a share nine times in ten, but another choice of orbitals often changes a share by 10 to 60% of itself, and typically moves a centre by 0.1 eV, or by 0.3 for an early metal's d and 0.7 for a metal's p."}, "notes": ["Our DFT code projects the states on free atoms' orbitals, made orthogonal by Löwdin's method, and our own script averages over energy, so counts and shares are approximate.", "A shell's centre is the mean energy of the middle 80% of its filled states, over all its element's atoms, and its marks are the means around their 10% and 90% points. Its count includes its share of the bonds, so a formally empty shell has one too.", "In our tests against measurement (in arXiv:1505.05245 and arXiv:2007.11150), r²SCAN put the d states of Zn and Cd 1.6 to 3.2 eV too high.", "Energies are from the Fermi level, and states are counted down to −12 eV, or −17 for Zn 3d. A shell may have gaps between its marks, so its centre is a mean and needn't be a level. Weight in a distant band can pull a mark far out, and the centre too.", "Densities of states are of both spins, and are converged to about 5%, except beside narrow peaks and in dips. Those at the Fermi level are averaged over about 0.1 eV, so beside a steep edge they take in its tail.", "The empty d shell of Sr is projected on for the shares, and not for the counts.", "The d shell of Sr is wide enough to take in part of the neighbours' states, so its weight at the Fermi level can be too high.", "These states are calculated without spin–orbit coupling, which would split Au 5d and Pt 5d."], "caution": "Some of these results are doubtful; see the notes after them.", "values": {"filled_shells": {"Pt 5d": {"electrons_per_atom": 9.5, "centre_eV": -3.04, "lower_mark_eV": -4.9, "upper_mark_eV": -2.1}, "Au 5d": {"electrons_per_atom": 9.8, "centre_eV": -4.93, "lower_mark_eV": -6.6, "upper_mark_eV": -3.4}, "Zn 3d": {"electrons_per_atom": 10.0, "centre_eV": -7.36, "lower_mark_eV": -7.6, "upper_mark_eV": -6.7}}, "states_at_the_fermi_level_per_eV_per_atom": 0.33, "mean_states_per_eV_per_atom_in_ranges_from_the_fermi_level": {"−1.5 to 0 eV": 0.3, "−0.3 to 0 eV": 0.32, "0 to 0.3 eV": 0.35, "0 to 1.5 eV": 0.45}, "shares_at_the_fermi_level_percent": {"Sr 4d": 22, "Pt 5d": 18, "Au 5d": 2, "Zn 3d": 1, "the rest": 57}, "states_at_the_fermi_level_per_eV_per_atom_of_its_element": {"Sr 4d": 0.36, "Pt 5d": 0.2, "Au 5d": 0.073, "Zn 3d": 0.008}}, "structure": {"cell": {"a": 4.397, "c": 10.297}, "sites": [["Sr", "2g", 0, 0.5, 0.2503], ["Pt", "1a", 0, 0, 0], ["Pt", "2g", 0, 0.5, 0.6264], ["Au", "1b", 0.5, 0.5, 0], ["Zn", "1c", 0.5, 0.5, 0.5], ["Zn", "1d", 0, 0, 0.5], ["Zn", "2g", 0, 0.5, 0.869]], "relaxed_in": "r²SCAN", "starting_structure": "a calculated one from the Alexandria database"}, "ground_state": {"method": "r²SCAN", "program": "our DFT code", "energy_above_hull_meV_per_atom": 23, "magnetic_order": "none"}, "notes_on_the_results": {"notes": ["Within 1.5 eV of the Fermi level the density of states, per eV and atom and averaged over about 0.1 eV, is highest (0.53) at the lower end of that range. Within 1.5 eV of the Fermi level it is lowest (0.23) at −0.80 eV.", "The rest of the states lies in shells that aren't named, such as most elements' outer s, or in no orbital, as between the atoms. At the Fermi level it is so large that the named shells are a poor description. Most metals' empty p shells aren't projected on, so their neighbours' counts and shares take in part of that weight."]}, "run_times": {"this_property": ["Our DFT code, r²SCAN single point with density of states, 2 runs (10 atoms, 256 k-points, 1,575-point k-mesh for the density of states): 32 to 34 s each on 16 vCPUs (AMD EPYC).", "Of these, the runs added for the analysis of the shells (methods run: r²SCAN) used 8.5 vCPU-minutes.", "Of these, the runs added for the analysis of the Fermi level (methods run: r²SCAN) used 9.1 vCPU-minutes.", "A calculation may also rest on runs that weren't added for it."]}}